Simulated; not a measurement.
{"step": "AlH3I* → AlH2I* + H*", "face": "Al₃Sc(111)", "about": "Part of a network of reactions for the thermal atomic layer deposition of Al3Sc on itself. The slab was cut from the crystal at rev-vdW-DF2's lattice (a = 4.094 Å), and is 7.3 Å thick, with its lowest 50% of atoms held and Al and Sc outermost. In rev-vdW-DF2 it had the lowest surface energy of 9 endings of 5 low-index faces that aren't polar, each in its smallest cell, at chemical potentials midway between those of the film's equilibria with its two neighbouring solids. In rev-vdW-DF2's tests of this slab with Cl, CO and an adatom, a finer k-mesh than the energies' moved an energy of adsorption by up to 0.03 eV (2.3%), a wider cell (where the site was the same) by 0.04 eV (2.8%), and more held layers by 0.11 eV (7.6%), where the percentages are of those energies' mean size.", "method": "Plane-wave PAW DFT in our DFT code. rev-vdW-DF2 made the structures and vibrations, from starts that learned potentials proposed, and r²SCAN+rVV10, optB88-vdW and RPBE are single points on those structures. optB88-vdW is close kin to rev-vdW-DF2, so their agreement shows little, and RPBE has no dispersion, so it binds large fragments too weakly. A star marks what is adsorbed. Each fragment is alone in its cell on a clean face, where a film that grows is crowded and rough. Energies are electronic, with no zero-point energy unless they say so. The slab is Al48Sc16, with its lowest 32 atoms held, in a cell of 1.16 nm² by 25 Å, with a dipole correction. Its k-mesh is 2×2 shifted for structures and 3×3 shifted for energies, which are extrapolated from a Gaussian smearing of 0.2 eV. Each energy had a search for lower electronic states. rev-vdW-DF2's also tested for a magnet, and the other methods have spin only where it found one. Wavenumbers are with the slab held still, so by the reduced mass the stretch of a bond to one of its atoms is too low, by up to about half where that atom is much the lighter. Reactants and products are each at their lowest found, and apart, from runs that aren't among those timed here. Atoms count as bonded within 1.22 times the sum of their covalent radii plus 0.1 Å, and hollows of different stacking aren't told apart.", "search": "The learned potential PET-MAD began 18 scans and 40 guesses with the bonds half made, and refined the lowest, which it also tried at 24 other places. Another learned potential climbed from 32 copies of the lowest tops. A second search began from a low pose of AlH3I* that DFT had relaxed. DFT tried 5 of the lowest paths, and a lower one may exist. Moves between sites and conformers are taken to be faster than the step. One calculator jumped between all these structures, which is the likely cause of any warning on its trajectory's energy.", "known_errors": ["Against 15 barriers of small molecules on Ru, Rh, Ir and NiAl, derived from measurements (three are those of functionals that match molecular beams, one of them RPBE), the mean absolute error was 0.41 eV (46% of the mean size) in rev-vdW-DF2, 0.50 (55%) in r²SCAN+rVV10, 0.35 (39%) in optB88-vdW and 0.16 (18%) in RPBE. On average rev-vdW-DF2 put the 7 from the gas 0.56 eV (77%) too low, the 5 splittings on the surface 0.29 eV (31%) too low and the 3 recombinations 0.28 eV (22%) too high. In rev-vdW-DF2, 29 differences between them of over 0.2 eV (0.87 on average) were 58% off, and 86% had the right sign. So rev-vdW-DF2 missed our pass mark (0.2 eV and 25%, with differences under 50% off and 85% right in sign). RPBE met it. Trends between faces are barely tested. No measured case had a halogen, a precursor or a large ligand, or was on Mo or a silicide.", "In all 26 whole reactions that were checked against tabulated enthalpies (of metal halides, carbonyls and RuO₄), all four methods put the way from the gaseous precursor to the film too far uphill, by a mean 1.6 to 1.9 eV a molecule (47% to 57% of the mean size). Their spread doesn't show this error, and how it's shared among the steps is unknown.", "A random 162 steps were searched again on PET-MAD alone, about three times as hard and from another seed. In rev-vdW-DF2 its top was over 0.1 eV lower (about 14% of a typical barrier) in 24, and that much higher in 11. Only 10 of the lower ones were converged saddles that lead to the products, and those were at most 0.5 eV lower.", "As a test of the program alone, VASP made r²SCAN+rVV10 single points on the same structures for 1099 steps of smaller fragments without spin. Its barriers differed from our DFT code's by a mean 0.004 eV (0.6% of their mean size), and by at most 0.03."], "outcome": "In DFT a rough band between a minimum of the reactants and one of the products showed no saddle above both, so the top is the highest minimum on it.", "top_above_the_reactants_eV": {"rev-vdW-DF2": 0.0, "r²SCAN+rVV10": 0.0, "optB88-vdW": 0.0, "RPBE": 0.0, "range": "0.00 eV, of values near zero (0.00 eV without RPBE)"}, "reaction_energy_eV": {"rev-vdW-DF2": -0.58, "r²SCAN+rVV10": -0.58, "optB88-vdW": -0.54, "RPBE": -0.35, "range": "0.23 eV, 45% of their mean size (0.04 eV without RPBE)", "signs": "agree"}, "rates": {"about": "By transition-state theory, at kT/h over the highest in free energy of the top and the two sides, with no tunnelling, diffusion or count of equivalent paths. Where two fragments meet, a constant is per site, and is to be multiplied by both coverages. The adsorbate's atoms vibrate harmonically on a rigid slab, with imaginary modes and those under 50 cm⁻¹ raised to that, which understates the entropy of what is loosely bound.", "°C": [200, 300, 400], "forward": {"rev-vdW-DF2_zero_point_change_to_the_top_eV": 0.0, "rev-vdW-DF2_prefactor_over_the_top_at_300_°C_per_s": "1.2e+13", "log10_rate_constant_per_s": {"rev-vdW-DF2": [13.0, 13.1, 13.1], "r²SCAN+rVV10": [13.0, 13.0, 13.1], "optB88-vdW": [13.0, 13.1, 13.1], "RPBE": [13.0, 13.1, 13.1], "range": [0.0, 0.1, 0.0], "range_without_RPBE": [0.0, 0.1, 0.0]}}, "backward": {"rev-vdW-DF2_zero_point_change_to_the_top_eV": 0.05, "rev-vdW-DF2_prefactor_over_the_top_at_300_°C_per_s": "7.8e+12", "log10_rate_constant_per_s": {"rev-vdW-DF2": [6.1, 7.3, 8.2], "r²SCAN+rVV10": [6.1, 7.4, 8.2], "optB88-vdW": [6.5, 7.7, 8.5], "RPBE": [8.6, 9.4, 9.9], "range": [2.5, 2.1, 1.7], "range_without_RPBE": [0.4, 0.4, 0.3]}}}, "in_rev-vdW-DF2": {"apart": {"AlH3I*": "Al to 2 Al and 1 Sc; H to 1 Sc; H to 1 Al (×2)", "AlH2I*": "Al to 2 Al and 1 Sc; H to 1 Al and 1 Sc; I to 1 Sc", "H*": "H to 2 Al and 1 Sc"}, "along_the_path": {"before": {"eV_against_the_top_on_the_structures_mesh": 0.0, "parting_Al1–H4_Å": 1.74, "bonded": "Al to 2 Al and 1 Sc; H to 1 Sc; H to 1 Al (×2)"}, "top": {"eV_against_the_top_on_the_structures_mesh": 0.0, "parting_Al1–H4_Å": 1.74, "bonded": "Al to 2 Al and 1 Sc; H to 1 Sc; H to 1 Al (×2)"}, "after": {"eV_against_the_top_on_the_structures_mesh": -0.44, "parting_Al1–H4_Å": 3.03, "bonded": "Al to 2 Al and 1 Sc; H to 1 Sc; H to 1 Al; H to 2 Al and 1 Sc"}}, "at_the_top": {"bonds_to_the_slab_Å": {"Al1–Al(s)": [2.78, 2.79], "Al1–Sc(s)": [2.99], "H2–Sc(s)": [2.02], "H3–Al(s)": [1.79], "H4–Al(s)": [1.78]}, "own_bonds_Å": {"Al1–H2": 1.66, "Al1–H3": 1.73, "Al1–H4": 1.74, "Al1–I5": 2.5}, "bader_charge_e": -1.08, "bader_charges_e": {"Al1": 2.1, "H2": -0.76, "H3": -0.86, "H4": -0.86, "I5": -0.7}, "work_function_eV": {"clean": 4.43, "with_it": 4.99}, "d_band_centre_of_the_bonded_atoms_when_clean_eV": 1.95, "largest_move_of_a_slab_atom_Å": 0.13, "wavenumbers_cm-1": "13 23 66 166 176 348 375 439 563 1026 1105 1118 1207 1315 1551", "structure_Å": "Al1 0.00 0.00 2.22; H2 -1.38 -0.83 1.81; H3 1.55 -0.60 1.74; H4 0.29 1.64 1.73; I5 0.09 0.11 4.72; Sc(s) -1.52 -0.88 -0.20; Al(s) 1.39 -0.97 0.00; Al(s) -0.13 1.67 0.00"}}, "notes": ["Another path has a saddle in rev-vdW-DF2, at +0.26 eV from this top."], "doubts": ["Some of these results are doubtful; see the notes after them."], "notes_on_the_results": {"doubts": ["AlH3I* has a pose 0.51 eV lower in rev-vdW-DF2 that counts as broken, though its Al–I distance is only 3.46 Å, so its energy depends on where a bond is taken to end."]}, "run_times": ["a search for a fragment's poses with the learned potential PET-MAD (69 atoms): 301 s on 16 vCPUs (AMD EPYC).", "a search for a step's saddles with the learned potential PET-MAD, 2 runs (69 atoms): 672 to 1,710 s each on 16 vCPUs (AMD EPYC, Intel Xeon).", "rev-vdW-DF2 search for a saddle and its ends in our DFT code, with the learned potential PET-MAD choosing the steps, 5 runs (69 atoms): 97 to 1,574 s each on 16 vCPUs (AMD EPYC, Intel Xeon).", "rev-vdW-DF2 relaxation of a slab in our DFT code (64 atoms): 17 s on 16 vCPUs (AMD EPYC).", "rev-vdW-DF2 single point on a slab in our DFT code, with a search for lower electronic states, 3 runs (64 to 69 atoms): 14 to 349 s each on 16 vCPUs (AMD EPYC, Intel Xeon).", "r²SCAN+rVV10 single point on a slab in our DFT code, with a search for lower electronic states, 2 runs (64 to 69 atoms): 59 to 150 s each on 16 vCPUs (AMD EPYC, Intel Xeon).", "optB88-vdW single point on a slab in our DFT code, with a search for lower electronic states, 2 runs (64 to 69 atoms): 23 to 93 s each on 16 vCPUs (AMD EPYC, Intel Xeon).", "RPBE single point on a slab in our DFT code, with a search for lower electronic states, 2 runs (64 to 69 atoms): 12 to 65 s each on 16 vCPUs (AMD EPYC, Intel Xeon).", "searches for saddles and their ends with a learned potential, and not DFT (69 atoms): 25 s on one shared H100.", "rev-vdW-DF2 force constants of an adsorbate by finite differences in our DFT code (69 atoms): 329 s on 16 vCPUs (Intel Xeon)."]}